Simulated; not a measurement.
{"formula": "YNi3", "space_group": "R-3m", "property": "plasma frequency and Fermi velocity", "method": {"name": "r²SCAN", "program": "The DFT code and BoltzTraP2 26.3.1", "known_error": "In our tests on 28 metals, its plasma frequencies missed the measured ones by 13% in the median and were mostly too high, most of all in the magnets Fe and FeSn, at 1.7 and 2.6 times the measured."}, "notes": ["BoltzTraP2 interpolated the bands from 826 irreducible k-points. The sums over the Fermi surface are at 300 K, without spin–orbit coupling. The plasma frequency is Drude's, unscreened. All electrons are taken to have one mean free path λ, which isn't calculated. Correlations that make electrons heavier are left out.", "These are the figures of the magnetic order that is given, and can change much with that order."], "caution": "The crystal's structure or ground state is in some doubt; see the notes after the results.", "values": {"plasma_frequency_eV": 2.76, "rms_fermi_velocity_1e5_m_per_s": 2.46, "resistivity_times_mean_free_path_1e-16_ohm_m2": 17.6, "lowest_plasma_frequency_eV": 2.42, "highest_plasma_frequency_eV": 2.91, "resistivity_times_mean_free_path_along_best_axis_1e-16_ohm_m2": 16.4, "resistivity_times_mean_free_path_along_worst_axis_1e-16_ohm_m2": 20.7, "spin_polarisation_of_current_percent": 6}, "structure": {"cell": {"a": 4.931, "c": 24.136}, "sites": [["Y", "3a", 0, 0, 0], ["Y", "6c", 0, 0, 0.1387], ["Ni", "3b", 0, 0, 0.5], ["Ni", "6c", 0, 0, 0.3332], ["Ni", "18h", 0.1662, 0.8338, 0.2522]], "relaxed_in": "r²SCAN", "starting_structure": "a measured one from the Crystallography Open Database"}, "ground_state": {"method": "r²SCAN", "program": "dft", "energy_above_hull_meV_per_atom": 0, "magnetic_order": "ferromagnetic"}, "notes_on_the_results": {"notes": ["The plasma frequency is 2.91 eV in the ab plane and 2.42 along c, with a root mean square of 2.76.", "The resistivity times λ is 16.4 × 10⁻¹⁶ Ω m² in the ab plane and 20.7 along c, with a harmonic mean of 17.6.", "The mean plasma frequency is 2.01 eV for the majority spin and 1.89 eV for the minority spin, which add in squares. In these sums the two spins have 0.22 and 0.45 states per eV and atom, with root-mean-square velocities of 3.11 and 2.07 × 10⁵ m/s. With one relaxation time, the current's spin polarisation is 6%, in favour of the majority spin.", "The remaining notes are on the crystal's structure and ground state.", "DFT often gives a metal weak moments that the real one lacks, so this one's may not be real."]}, "run_times": {"this_property": ["r²SCAN single point with band energies, 9 runs (12 atoms, 512 k-points, spin-polarised): from 16 s (bands at 58 k-points) to 40 s (bands at 396 k-points) on 16 vCPUs (AMD EPYC), summing to 4.7 min.", "BoltzTraP2, band interpolation and Boltzmann transport, 4 runs (12 atoms, 18 bands): from 7 s (58 irreducible k-points) to 12 s (826 irreducible k-points) on 4 vCPUs (AMD EPYC), summing to 34 s.", "Together these used 77 vCPU-minutes."]}}